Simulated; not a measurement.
{"material": "amorphous Ta₇₁Ba₂₉ oxide", "family": "optical oxide films and glasses", "design": {"base": "Ta", "second": "Ba", "second_percent": 29, "third": null, "third_percent": 0, "fourth": null, "fourth_percent": 0}, "nominal_atomic_percent": {"Ba": 9.46, "O": 67.37, "Ta": 23.16}, "method": "The learned potential PET-MAD-S 1.6 cooled 6 melts of about 104 atoms (starting temperature 4200 to 4500 K) at 93 to 99 K/ps, with its pressure corrected to DFT's, to 45% of their starting temperature, and then to 300 K in a few ps. r²SCAN+rVV10 then relaxed each glass's atoms and volume at 0 K. Springs kept the hot anions from pairing. So fast a quench leaves more disorder than a real glass has, and the composition may really crystallise or unmix. VASP then calculated the cells in r²SCAN+rVV10 at one k-point, without spin. A cell counts as relaxed if no force is over 0.15 eV/Å. A learned potential proposes how the ions follow a strain or a field, and directions in which it slides are pinned. That can leave one cell's modulus a fifth too high. The moduli are Voigt's averages, an upper bound. Neighbours are counted within 1.32 times the cation's usual distance to its three nearest anions, and their means are over the cations. The mean bond length averages each kind of bond's median. The formation energy is from the elements' crystals and molecules, whose runs had their own cutoff and k-meshes, with no correction. The electrons' responses are plain r²SCAN's. The spectrum is of independent electrons on a finer mesh, with the empty bands raised by HSE06's shift. Tauc's line is fitted where α is 30,000 to 200,000 per cm, and no gap is given where it ends well below the cells' lowest transitions. The index is at 633 nm, from ε∞ in a finite field, with that spectrum's dispersion.", "check_against_measurements": {"summary": "Against measurements on dense films and bulk glasses of oxides and oxynitrides, this method's mean error, and its root-mean-square error in a change, were: density 1% low and 5% (45 cases); Young's modulus 18% low and 21% (29 cases); index 1% high and 3% (34 cases); dielectric constant κ 3% low and 37% (76 cases); Tauc gap 13% low and 23% (31 cases, and 1 with no value). Over amorphous materials of all sorts, they were 1% high and 2% for 50 bond lengths, and 1% high and 13% for 53 coordination numbers. No formation energy or thermal conductivity was compared.", "properties": {"density": {"bar": "met", "least_change_taken_as_resolved": "12%"}, "Young's modulus": {"bar": "missed, with an error in a change of 21% (23% among films), against a bar of 11% and 64% for predicting no change", "least_change_taken_as_resolved": "26%"}, "refractive index": {"bar": "missed, with an error in a change of 4.1% among films, against a bar of 3.5% and 19% for predicting no change", "least_change_taken_as_resolved": "7%"}, "dielectric constant κ": {"bar": "missed, with an error in a change of 37% (45% among films), against a bar of 15% and 90% for predicting no change", "least_change_taken_as_resolved": "57%"}, "Tauc gap": {"bar": "missed, with an error in a change of 23%, against a bar of 9% and 39% for predicting no change", "least_change_taken_as_resolved": "26%"}, "mean bond length": {"bar": "missed, with an error in a change of 2.7% among films, against a bar of 2% and 22% for predicting no change", "least_change_taken_as_resolved": "4%"}, "mean coordination number": {"bar": "missed, with an error in a change of 13% (15% among films), against a bar of 10% and 69% for predicting no change", "least_change_taken_as_resolved": "17%"}}}, "density_g_per_cm3": {"mean": 7.086, "standard_error": 0.081, "cells": 6}, "youngs_modulus_gpa": {"mean": 68.316, "standard_error": 4.907, "cells": 5}, "refractive_index": {"mean": 1.99, "standard_error": 0.009, "cells": 4}, "static_dielectric_constant": {"mean": 16.663, "standard_error": 0.286, "cells": 4}, "tauc_gap_ev": {"mean": 4.858, "standard_error": 0.034, "cells": 4}, "mean_coordination": {"mean": 6.409, "standard_error": 0.065, "cells": 6}, "mean_bond_length_angstrom": {"mean": 2.288, "standard_error": 0.008, "cells": 6}, "formation_energy_ev_per_atom": {"mean": -3.171, "standard_error": 0.007, "cells": 6}, "reuss_lower_bound_on_youngs_modulus_gpa": 60.791, "neighbours": {"Ba": {"O": {"number": 8.39, "median_distance_angstrom": 2.808}}, "O": {"Ba": {"number": 1.181, "median_distance_angstrom": 2.808}, "Ta": {"number": 1.924, "median_distance_angstrom": 1.968}}, "Ta": {"O": {"number": 5.597, "median_distance_angstrom": 1.968}}}, "spectrum": {"note": "Near and below the gap it includes the defect states that so fast a quench leaves.", "photon_energy_ev": [3.9, 4.4, 4.9, 5.4, 5.9, 6.4, 6.9, 7.4, 7.9], "epsilon_2": [0.0, 0.0, 0.044, 0.605, 1.992, 3.787, 4.428, 4.521, 4.396]}, "notes_on_the_results": {"remarks": ["Cell 1 gave no elastic constants. They came out unstable, which this method's noise can cause.", "HSE06's highest filled and lowest empty levels at Γ, which may be a defect's, lie 4.82, 4.84, 4.76, 4.74 eV apart in the cells. It puts the six levels on each side of the gap 1.06 eV further apart, on average, than r²SCAN does.", "Tauc's line is fitted to the cells' mean r²SCAN spectrum of independent electrons, raised by that much, where α is 30,000 to 200,000 cm⁻¹. α first reaches 10,000 cm⁻¹ at 5.05 eV and 100,000 cm⁻¹ at 5.55 eV.", "The cells' own indices are 1.984, 2.016, 1.984, 1.975, and those cells' mean density is 7.118 g/cm³."]}, "run_times": ["melt and quench on the learned potential PET-MAD-S 1.6 (with VASP's single points, to correct its pressure), 6 runs (102 to 104 atoms): 6,111 to 14,255 s each on 4 vCPUs (AMD EPYC, Intel Xeon).", "r²SCAN+rVV10 relaxation in VASP, 6 runs (102 to 104 atoms): 958 to 7,433 s each on 16 vCPUs (AMD EPYC, Intel Xeon).", "r²SCAN response to a field in VASP, 4 runs (102 to 104 atoms): 1,470 to 3,365 s each on 16 vCPUs (AMD EPYC, Intel Xeon).", "r²SCAN+rVV10 force constants in VASP, 4 runs (102 to 104 atoms): 768 to 2,217 s each on 16 vCPUs (AMD EPYC, Intel Xeon).", "r²SCAN+rVV10 elastic constants in VASP, with no result: 2,991 s on 16 vCPUs (AMD EPYC).", "HSE06 levels in VASP, 4 runs (102 to 104 atoms): 301 to 724 s each on 16 vCPUs (AMD EPYC, Intel Xeon).", "r²SCAN optical spectrum in VASP, 4 runs (102 to 104 atoms): 701 to 1,643 s each on 16 vCPUs (AMD EPYC, Intel Xeon).", "r²SCAN+rVV10 elastic constants in VASP, 5 runs (102 to 104 atoms): 1,270 to 2,957 s each on 16 vCPUs (AMD EPYC, Intel Xeon)."]}